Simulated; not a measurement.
{"formula": "YScNpO6", "space_group": "P-31c", "property": "relaxed structure and formation energy", "method": {"name": "r²SCAN", "program": "dft", "known_error": "On compounds of Pa to Cm in our tests, with or without rVV10, it missed over 50 measured formation enthalpies by 0.07 to 0.08 eV per atom and 147 volumes by 2.2% on average."}, "notes": ["A learned potential took the relaxation's first steps, and DFT finished it. No distortion of lower symmetry was looked for, except any that an order of spins or orbitals brings, so the crystal may be unstable against one.", "The values with spin–orbit coupling rest on a further run, with no atom moved and the spins started along c. All the others leave it out. With Pa to Cm we haven't tested the coupling's effect on the formation energy against measurement, and it can differ much between functionals and between programs.", "The hull is built from a list of measured and predicted phases of these elements, in the same method. Most of those were relaxed by a learned potential and then loosely by DFT, which in a few left the potential's cell as it was.", "In our tests the cohesive energies of 22 transition metals missed by 0.4 eV per atom on average, and a compound carries its elements' errors in proportion.", "In our tests the cohesive energies of Th to Cm missed by up to 1 eV per atom.", "Our list of phases has no other structure of this formula, so none was compared.", "A partly filled 5f shell has several states in r²SCAN, and a calculation can end in one that is up to 0.1 eV per atom above the lowest, with another gap and another ranking of the magnetic orders.", "The moments on neptunium are the spins alone, without the orbital moment, which opposes the spin and is usually as large or larger. The real moments on neptunium, and their order, may be quite different, or they may vanish.", "Neptunium has no stable isotope, so this crystal is radioactive.", "With spin–orbit coupling a gap in r²SCAN is usually too narrow, so it needn't be nearer the real one than the gap without.", "r²SCAN can choose the wrong magnetic order, or give one to a crystal that really has none."], "caution": "Some of these results are doubtful; see the notes after them.", "values": {"formation_energy_eV_per_atom": -3.495, "energy_above_hull_meV_per_atom": 32, "cohesive_energy_eV_per_atom": 6.78, "band_gap_eV": 2.14, "gap_is_direct": true, "least_direct_gap_eV": 2.14, "density_g_per_cm3": 6.27, "volume_Å3_per_atom": 13.75, "magnetic_order": "ferromagnetic", "kind_of_order_is_decided_in_this_method": false, "net_moment_μB_per_formula_unit": 1.0, "formation_energy_with_spin_orbit_eV_per_atom": -3.53, "band_gap_with_spin_orbit_eV": 1.83, "dimensions_of_bonding": 3, "is_polar": false, "nearest_neighbours_Å": {"Np–O": 2.06, "Sc–O": 2.11, "Y–O": 2.31}, "neighbours": {"Y": "6 O at 2.31 Å [YO₆ octahedron]", "Sc": "6 O at 2.11 Å [ScO₆ octahedron, angles 80 to 96°]", "Np": "6 O at 2.06 Å [NpO₆ octahedron, angles 82 to 95°]", "O": "1 Np at 2.06 Å, 1 Sc at 2.11 Å and 1 Y at 2.31 Å"}, "shortest_distances_of_other_pairs_Å": {"Sc–Np": 3.17, "Y–Sc": 3.96, "Y–Np": 3.96}, "lowest_mixture_of_other_formulas": [{"formula": "Sc2NpO6", "space_group": "P4_2/mnm", "share_of_atoms": 0.5, "formation_energy_eV_per_atom": -3.502, "structure_is_from": "Alexandria"}, {"formula": "Y2NpO6", "space_group": "P4_2/mnm", "share_of_atoms": 0.5, "formation_energy_eV_per_atom": -3.552, "structure_is_from": "Alexandria"}], "energy_above_that_mixture_meV_per_atom": 32}, "structure": {"cell": {"a": 5.489, "c": 9.483}, "sites": [["Y", "2b", 0, 0, 0], ["Sc", "2c", "1/3", "2/3", 0.25], ["Np", "2d", "2/3", "1/3", 0.25], ["O", "12i", 0.0067, 0.353, 0.6362]], "relaxed_in": "r²SCAN", "before_relaxation": {"source": "a calculated one from the Alexandria database", "space_group": "P-31c", "cell": {"a": 5.525, "c": 9.6}, "sites": [["Y", "2b", 0, 0, 0], ["Sc", "2c", "1/3", "2/3", 0.25], ["Np", "2d", "2/3", "1/3", 0.25], ["O", "12i", 0.0073, 0.3532, 0.6366]]}}, "notes_on_the_results": {"notes": ["The lowest orders that were compared lie within 1 meV per magnetic atom of each other, so in this method the crystal would order only below about 10 K, if at all, unless other pairs of spins couple more strongly.", "Through its 6 O, Y shares corners with 6 Sc and 6 Np. Through its 6 O, Sc shares edges with 3 Np, and corners with 6 Y. Through its 6 O, Np shares edges with 3 Sc, and corners with 6 Y.", "The formation energy is relative to hcp Y (ferromagnetic in r²SCAN, unlike the real metal; the moments lower that metal by about 40 meV per Y atom), hcp Sc (ferromagnetic in r²SCAN, unlike the real metal; the moments lower that metal by about 40 meV per Sc atom), α-Np and O₂ molecules.", "The magnetic order is undecided, since the lowest states are too close to rank with confidence.", "The band gap is direct, at a point near k = (0.29, 0, 0). Both edges of the gap belong to the majority spin. The valence bands are as high at M, to within 0.01 eV. The conduction bands are as low at Γ, to within 0.01 eV. r²SCAN puts the filled 5f levels of neptunium too high and the empty ones too low, so the real gap may be much wider than r²SCAN's, as it was by 1.5 to 2 eV in our tests of three dioxides. Here k is in the reciprocal axes of the conventional cell."]}, "run_times": {"relaxation_and_ground_state": ["The learned potential PET-OMat, first guess at the structure, which DFT may not use (18 atoms): 10 s on 4 vCPUs (Intel Xeon).", "r²SCAN single point, 6 runs (18 atoms): from 11 s (48 k-points, light settings) to 36 s (96 k-points, spin-polarised, light settings) on 4 vCPUs (Intel Xeon), summing to 2.6 min.", "r²SCAN single point, 12 runs (spin-polarised): from 15 s (18 atoms, 48 k-points) to 80 s (36 atoms, 48 k-points, light settings) on 16 vCPUs, summing to 6.5 min.", "r²SCAN relaxation (18 atoms, 48 k-points, spin-polarised, 5 steps): 23 s on 16 vCPUs (AMD EPYC).", "r²SCAN single point with band energies, 2 runs (18 atoms, 196 k-points, spin-polarised): 28 s (bands at 22 k-points) and 44 s (bands at 53 k-points) on 16 vCPUs (Intel Xeon).", "r²SCAN single point with band energies (18 atoms, 24 k-points, bands at 15 k-points, spin-polarised): 58 s on 4 vCPUs (Intel Xeon).", "r²SCAN+SOC single point with band energies, 2 runs (18 atoms, 24 k-points): 1.8 min (bands at 15 k-points) and 4.1 min (with a search for the band edges over many further k-points) on 16 vCPUs (Intel Xeon).", "Together these used 4.0 vCPU-hours."]}}